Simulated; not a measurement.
{"formula": "Ce6Mg23C", "space_group": "Fm-3m", "property": "Bader charges", "method": {"name": "r²SCAN, with Bader's analysis of the density", "program": "our DFT code", "known_error": "In our tests on over 100 crystals, our DFT code's and VASP's mean charges of an element differed by 0.01 e in the median, and by about 0.3 e at most, in perchlorates, where our DFT code's match a calculation with all the electrons."}, "notes": ["Sites are numbered by element in the order of the structure's list, and are given only where an element's atoms differ by 0.05 e or more.", "A Bader charge is not an oxidation state: in a salt it's usually smaller, and in an alloy it also counts how the atoms share the space.", "Our own script averages the atoms' charges, and gives any maximum of the density on a bond between two like atoms of a non-metal or metalloid to those atoms.", "Electrons between the atoms, as in an electride, count as an atom's unless the density has a maximum there.", "The remaining notes are on the crystal's structure and ground state.", "r²SCAN leaves the 4f electron of trivalent Ce at the Fermi level, which can make an insulator a metal. A partly filled 4f shell has several states in r²SCAN, and a calculation can end in one that is up to 0.1 eV per atom above the lowest.", "r²SCAN can give a metal moments that are too large, or that the real one lacks, and can choose the wrong order."], "caution": "The crystal's structure or ground state is in some doubt; see the notes after the results.", "values": {"mean_charges_e": {"Ce": 1.09, "Mg": -0.17, "C": -2.05}, "charges_of_unlike_sites_e": {"Mg1": -1.31, "Mg2": -0.11, "Mg3": 0.51, "Mg4": -0.77}, "mean_basin_volumes_Å3": {"Ce": 28.0, "Mg": 24.5, "C": 18.8}, "electrons_outside_the_atoms_per_formula_unit": 0.48}, "structure": {"cell": {"a": 14.461}, "sites": [["Ce", "24e", 0.3184, 0, 0], ["Mg", "4a", 0, 0, 0], ["Mg", "24d", 0, 0.25, 0.25], ["Mg", "32f", 0.1205, 0.1205, 0.1205], ["Mg", "32f", 0.3272, 0.3272, 0.3272], ["C", "4b", 0.5, 0.5, 0.5]], "relaxed_in": "r²SCAN", "starting_structure": "a measured one from the Crystallography Open Database"}, "ground_state": {"method": "r²SCAN", "program": "our DFT code", "energy_above_hull_meV_per_atom": 0, "magnetic_order": "ferromagnetic", "kind_of_order_is_decided_in_this_method": false}, "notes_on_the_results": {"notes": ["The density has maxima away from the nuclei, whose 0.48 electrons per formula unit belong to no atom.", "The remaining notes are on the crystal's structure and ground state.", "The magnetic order is undecided, since the lowest states are too close to rank with confidence."]}, "run_times": {"this_property": ["Our DFT code, r²SCAN single point with Bader charges (30 atoms, 128 k-points, spin-polarised): 96 s on 16 vCPUs (AMD EPYC)."]}}